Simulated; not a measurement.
{"formula": "LiTa3B8", "space_group": "P6/mmm", "property": "electric field gradients and quadrupole couplings", "method": {"name": "r²SCAN", "program": "dft", "known_error": "In our tests on 74 crystals, 83 quadrupole couplings of various elements lay typically 10% from the measured ones, and within 25% four times in five, though small ones can be far off."}, "notes": ["The gradients are for atoms at rest. Vzz is the tensor's principal value of largest size. A coupling is the size of eQVzz/h, for the isotope's tabulated quadrupole moment Q (Stone, IAEA, INDC(NDS)-0833, 2021). A site's number counts its element's sites in the structure's order.", "Spin–orbit coupling is left out, which can move the gradients at and beside Ta. In our tests it moved some heavy elements' by next to nothing, and Bi's in Bi₂Se₃ by over half."], "caution": "Some of these results are doubtful; see the notes after them.", "structure": {"cell": {"a": 3.06, "c": 13.603}, "sites": [["Li", "1a", 0, 0, 0], ["Ta", "1b", 0, 0, 0.5], ["Ta", "2e", 0, 0, 0.2579], ["B", "4h", "1/3", "2/3", 0.134], ["B", "4h", "1/3", "2/3", 0.3778]], "relaxed_in": "r²SCAN", "starting_structure": "a calculated one, made by putting other elements into a structure from the Materials Project or the Crystallography Open Database and relaxing it with the learned potential PET-OMat"}, "values": {"sites": {"Li": {"Vzz_1e21_V_per_m2": 0.0}, "Ta1": {"Vzz_1e21_V_per_m2": 11.4, "asymmetry": 0.0, "isotope": "181Ta", "quadrupole_coupling_size_MHz": 874, "highest_NQR_line_MHz": 187}, "Ta2": {"Vzz_1e21_V_per_m2": 10.8, "asymmetry": 0.0, "isotope": "181Ta", "quadrupole_coupling_size_MHz": 830, "highest_NQR_line_MHz": 178}, "B1": {"Vzz_1e21_V_per_m2": 0.86, "asymmetry": 0.0, "Vzz_axis": "along c", "isotope": "11B", "quadrupole_coupling_size_MHz": 0.845, "highest_NQR_line_MHz": 0.423}, "B2": {"Vzz_1e21_V_per_m2": 0.08, "asymmetry": 0.0, "Vzz_axis": "along c", "isotope": "11B", "quadrupole_coupling_size_MHz": 0.081, "highest_NQR_line_MHz": 0.04}}}, "ground_state": {"method": "r²SCAN", "program": "dft", "energy_above_hull_meV_per_atom": 62, "magnetic_order": "none"}, "notes_on_the_results": {"notes": ["At B2, a coarser mesh of k-points changes the gradient by 6%.", "By Löwdin's projections, B1's p orbital along the axis of Vzz holds 0.88 electrons, and the two across it 0.88 each on average; B2's p orbital along the axis of Vzz holds 0.92 electrons, and the two across it 0.86 each on average. These counts move charge from anions to cations, so they compare only between sites with like neighbours, and to about 0.03 electron. In our tests an imbalance of under 0.2 electron followed the gradient poorly.", "At Li, Vzz is under 0.005 in size, and is counted as zero.", "At Ta1 and Ta2, a coarser mesh of k-points may change the gradient by up to a quarter, or by 0.04 × 10²¹ V/m² where it is small."]}, "run_times": {"this_property": ["r²SCAN single point with electric field gradients (12 atoms, 2,205 k-points): 3 s on 16 vCPUs (AMD EPYC).", "r²SCAN single point with electric field gradients (12 atoms, 1,024 k-points): 10 s on 4 vCPUs (Intel Xeon).", "r²SCAN single point (12 atoms, 1,024 k-points): 18 s on 4 vCPUs (Intel Xeon).", "Together these used 2.7 vCPU-minutes."]}}